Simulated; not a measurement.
{"formula": "C34H26F2N10O4Pd", "space_group": "P-1", "property": "spin–orbit splittings at the band edges", "method": {"name": "r²SCAN with spin–orbit coupling", "program": "dft", "known_error": "In our tests on 11 semiconductors with no atom heavier than tellurium, r²SCAN's split-off energies were typically 5% under the measured ones (in Carrier and Wei, arXiv:cond-mat/0403409), while its gaps are usually too narrow, and its spin splittings have had only one test against measurement (Sakano et al., arXiv:1205.3005)."}, "notes": ["The bands, and so the gap, were made self-consistent with spin–orbit coupling, with no atom moved.", "The crystal has an inversion, which with time reversal keeps every level twofold, so no band's spins are split.", "Coordinates of k are in the reciprocal axes of the conventional cell."], "caution": "The crystal's structure or ground state is in some doubt; see the notes after the results.", "values": {"r²SCAN_gap_without_the_coupling_eV": 1.5, "r²SCAN_gap_with_the_coupling_eV": 1.5, "valence_top_at": "near k = (−0.08, 0.08, 0.08)", "conduction_bottom_at": "Γ", "valence_spin_splitting_meV": 0, "valence_spin_splitting_coefficient_α_eV_Å": 0, "conduction_spin_splitting_meV": 0, "conduction_spin_splitting_coefficient_α_eV_Å": 0}, "structure": {"cell": {"a": 8.669, "b": 9.611, "c": 10.413, "alpha": 108.02, "beta": 92.27, "gamma": 109.44}, "sites": [["Pd", "1a", 0, 0, 0], ["C", "2i", 0.0894, 0.062, 0.2956], ["C", "2i", 0.1153, 0.5662, 0.6784], ["C", "2i", 0.1581, 0.8607, 0.1533], ["C", "2i", 0.1384, 0.4495, 0.5734], ["C", "2i", 0.1612, 0.0499, 0.4108], ["C", "2i", 0.2322, 0.8423, 0.264], ["C", "2i", 0.2214, 0.7237, 0.7207], ["C", "2i", 0.2348, 0.9389, 0.3952], ["C", "2i", 0.2735, 0.4891, 0.5068], ["C", "2i", 0.2894, 0.3227, 0.1156], ["C", "2i", 0.3496, 0.2147, 0.0282], ["C", "2i", 0.357, 0.7609, 0.6516], ["C", "2i", 0.3825, 0.645, 0.5463], ["C", "2i", 0.3933, 0.4744, 0.1854], ["C", "2i", 0.3775, 0.5839, 0.9154], ["C", "2i", 0.4403, 0.4785, 0.8307], ["C", "2i", 0.4814, 0.7362, 0.9853], ["O", "2i", 0.1851, 0.2797, 0.7694], ["O", "2i", 0.396, 0.225, 0.6951], ["N", "2i", 0.0891, 0.9697, 0.169], ["N", "2i", 0.1784, 0.8293, 0.8238], ["N", "2i", 0.2372, 0.0656, 0.9606], ["N", "2i", 0.2903, 0.9667, 0.8737], ["N", "2i", 0.3342, 0.3188, 0.7613], ["H", "2i", 0.0302, 0.1463, 0.3013], ["H", "2i", 0.05, 0.3305, 0.5462], ["H", "2i", 0.1527, 0.7892, 0.0485], ["H", "2i", 0.1597, 0.1262, 0.5116], ["H", "2i", 0.1592, 0.2854, 0.1262], ["H", "2i", 0.2892, 0.755, 0.2468], ["H", "2i", 0.2932, 0.9287, 0.4841], ["H", "2i", 0.2478, 0.5432, 0.9257], ["H", "2i", 0.2932, 0.3996, 0.4231], ["H", "2i", 0.3473, 0.5568, 0.2524], ["H", "2i", 0.4401, 0.8823, 0.6821], ["H", "2i", 0.436, 0.82, 0.0513], ["H", "2i", 0.4864, 0.6765, 0.4929], ["F", "2i", 0.0147, 0.4733, 0.2558]], "relaxed_in": "r²SCAN+rVV10", "starting_structure": "a measured one from the Crystallography Open Database"}, "ground_state": {"method": "r²SCAN+rVV10", "program": "dft", "energy_above_hull_meV_per_atom": 377, "magnetic_order": "none"}, "notes_on_the_results": {"notes": ["Without the coupling, neither edge is a threefold level that lies clear of the other bands, so no split-off energy is given.", "The remaining notes are on the crystal's structure and ground state.", "The crystal's relaxation moved far from the starting structure.", "Its volume ends 7% smaller than in the measured structure from which it began. The calculation leaves out thermal and zero-point expansion.", "In our tests on crystals of molecules, so narrow a gap in r²SCAN+rVV10 was typically 25 to 40% narrower than HSE06's."]}, "run_times": {"this_property": ["r²SCAN single point, 2 runs (77 atoms): 16 s (18 k-points) and 21 s (60 k-points) on 16 vCPUs (Intel Xeon).", "r²SCAN single point with band energies, 2 runs (77 atoms, 18 k-points): 15 s (bands at 8 k-points) and 33 s (bands at 68 k-points) on 16 vCPUs (Intel Xeon).", "r²SCAN+SOC single point with band energies (77 atoms, 18 k-points, with a search for the band edges over many further k-points): 62 s on 16 vCPUs (Intel Xeon).", "Together these used 39 vCPU-minutes."]}}